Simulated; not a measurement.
{"formula": "C14H8CdN4O4", "space_group": "P2_1/c", "property": "relaxed structure and formation energy", "method": {"name": "r²SCAN+rVV10", "program": "dft", "known_error": "On molecular and organic crystals with hydrogen in our tests, none with a Hubbard U, it put 14 formation energies 0.1 eV per atom below their measured enthalpies, and made volumes 5% too small, on average. Its competing phases and elements may have used any of our builds. Put on one zero, their energies agreed within 0.13 meV per atom in nine of ten, but about one magnetic run in fifty ended in another state."}, "notes": ["The hull is built from a list of measured and predicted phases of these elements, in the same method. Most of those were relaxed by a learned potential and then loosely by DFT, which in a few left the potential's cell as it was.", "The formation energy leaves out zero-point energy, which matters with so much hydrogen.", "An organic compound can lie far above the hull and still keep, since its bonds change only over high barriers.", "The groups are judged by their atoms' distances, and leave out bonds to metals.", "A label such as C1 counts that element's sites, in the structure's order.", "The formation energy is relative to hcp Cd, graphite, O₂ molecules, N₂ molecules and H₂ molecules.", "Our list of phases has no other structure of this formula, so none was compared.", "The gap in r²SCAN+rVV10 is typically 20 to 30% too narrow, by our tests."], "structure": {"cell": {"a": 4.69, "b": 13.343, "c": 10.116, "beta": 99.77}, "sites": [["Cd", "2a", 0, 0, 0], ["C", "4e", 0.0433, 0.1879, 0.6513], ["C", "4e", 0.0283, 0.7133, 0.3498], ["C", "4e", 0.2829, 0.2286, 0.0162], ["C", "4e", 0.3744, 0.0883, 0.5339], ["C", "4e", 0.4157, 0.072, 0.4028], ["C", "4e", 0.4371, 0.0315, 0.7788], ["C", "4e", 0.4593, 0.0162, 0.6328], ["O", "4e", 0.2245, 0.5093, 0.3168], ["O", "4e", 0.3665, 0.5815, 0.651], ["N", "4e", 0.1231, 0.1617, 0.0662], ["N", "4e", 0.2422, 0.1786, 0.5656], ["H", "4e", 0.0324, 0.6249, 0.7978], ["H", "4e", 0.1767, 0.6753, 0.2967], ["H", "4e", 0.3391, 0.1271, 0.3262], ["H", "4e", 0.4326, 0.2123, 0.9489]], "relaxed_in": "r²SCAN+rVV10", "before_relaxation": {"source": "a measured one from the Crystallography Open Database", "space_group": "P2_1/c", "cell": {"a": 4.913, "b": 13.234, "c": 10.065, "beta": 98.83}, "sites": [["Cd", "2a", 0, 0, 0], ["C", "4e", 0.0247, 0.1845, 0.6452], ["C", "4e", 0.0487, 0.7174, 0.357], ["C", "4e", 0.2651, 0.2296, 0.0162], ["C", "4e", 0.3642, 0.0856, 0.5334], ["C", "4e", 0.4037, 0.0692, 0.4018], ["C", "4e", 0.4323, 0.0307, 0.7812], ["C", "4e", 0.46, 0.0162, 0.634], ["O", "4e", 0.2182, 0.5044, 0.3151], ["O", "4e", 0.3749, 0.5747, 0.6457], ["N", "4e", 0.1036, 0.1633, 0.0617], ["N", "4e", 0.2254, 0.1758, 0.5641], ["H", "4e", 0.0463, 0.6327, 0.8078], ["H", "4e", 0.1815, 0.69, 0.3109], ["H", "4e", 0.3376, 0.1163, 0.3361], ["H", "4e", 0.3905, 0.2142, 0.9588]]}}, "values": {"formation_energy_eV_per_atom": -0.248, "energy_above_hull_meV_per_atom": 215, "cohesive_energy_eV_per_atom": 5.36, "band_gap_eV": 3.62, "gap_is_direct": false, "least_direct_gap_eV": 3.67, "density_g_per_cm3": 2.18, "volume_Å3_per_atom": 10.06, "magnetic_order": "none", "covalent_groups_of_non_metals_per_formula_unit": {"C14H8N4O4": 1}, "dimensions_of_bonding": 3, "is_polar": false, "nearest_neighbours_Å": {"C–H": 1.08, "C–O": 1.25, "C–N": 1.32, "C–C": 1.36, "Cd–O": 2.28}, "neighbours": {"Cd": "4 O (2 at 2.28 and 2 at 2.36 Å) and 2 N at 2.30 Å [CdO₄N₂ octahedron, angles 81 to 99°]", "C1 and C2": "1 H at 1.08 Å, 1 C at 1.36 Å and 1 N at 1.38 Å (C–C–N 106 to 110°)", "C3": "1 H at 1.08 Å and 2 N at 1.32 and 1.36 Å (N–C–N 110°)", "C4": "2 C at 1.39 and 1.40 Å and 1 N at 1.42 Å", "C5": "1 H at 1.08 Å and 2 C at 1.39 Å (C–C–C 121°)", "C6": "2 O at 1.25 Å (127° apart) and 1 C at 1.51 Å", "C7": "3 C (1 at 1.39, 1 at 1.40 and 1 at 1.51 Å)", "O1 and O2": "1 C at 1.25 Å and 1 Cd at 2.28 to 2.36 Å (C–O–Cd 120 to 137°)", "N1": "2 C at 1.32 and 1.38 Å (106° apart) and 1 Cd at 2.30 Å", "N2": "3 C (1 at 1.36, 1 at 1.38 and 1 at 1.42 Å)", "H1, H2, H3 and H4": "1 C at 1.08 Å"}, "lowest_mixture_of_other_formulas": [{"formula": "C", "share_of_atoms": 0.371}, {"formula": "NH4CH2O2N", "space_group": "Ibam", "share_of_atoms": 0.355, "formation_energy_eV_per_atom": -0.731, "structure_is_from": "the Materials Project"}, {"formula": "C3H6N6", "space_group": "P2_1/c", "share_of_atoms": 0.161, "formation_energy_eV_per_atom": -0.23}, {"formula": "CdCO3", "space_group": "R-3c", "share_of_atoms": 0.081, "formation_energy_eV_per_atom": -1.547, "structure_is_from": "the Materials Project"}, {"formula": "CdO", "space_group": "Fm-3m", "share_of_atoms": 0.032, "formation_energy_eV_per_atom": -1.313, "structure_is_from": "the Materials Project"}], "energy_above_that_mixture_meV_per_atom": 215}, "measured": ["Measured at an unlisted temperature: a = 4.913 Å, b = 13.234 Å, c = 10.065 Å and β = 98.83° (Deng et al., CrystEngComm, 2019; COD 7233758). The relaxed volume is 3.5% smaller. In the measured cell, the relaxed fractional coordinates put every atom but H within 0.13 Å of its measured place, and every H within 0.25 Å. A measured place of H is often rough, above all where it was found with X-rays, which hardly see H and put it too near the atom that it is bonded to."], "notes_on_the_results": {"notes": ["DFT reaches this structure both by itself and after a learned potential has taken the relaxation's first steps. No distortion of lower symmetry was looked for, except any that an order of spins or orbitals brings, so the crystal may be unstable against one.", "No moments survive from a start with parallel spins.", "The band gap is indirect, from the zone-boundary point k = (0.5, 0, 0) to Γ. The least direct gap lies at Γ. Here k is in the reciprocal axes of the conventional cell."]}, "run_times": {"relaxation_and_ground_state": ["The learned potential PET-MAD, first guess at the structure, which DFT may not use (62 atoms): 27 s on 4 vCPUs (AMD EPYC).", "r²SCAN+rVV10 single point, 3 runs (62 atoms): from 17 s (20 k-points, spin-polarised) to 22 s (64 k-points) on 16 vCPUs (AMD EPYC), summing to 57 s.", "r²SCAN+rVV10 relaxation, 2 runs (62 atoms): 34 s (20 k-points, 12 steps) and 39 s (12 k-points, 13 steps) on 16 vCPUs (AMD EPYC).", "r²SCAN+rVV10 single point with band energies, 2 runs (62 atoms, 20 k-points): 25 s (bands at 20 k-points) and 27 s (bands at 57 k-points) on 16 vCPUs.", "Together these used 50 vCPU-minutes."]}}